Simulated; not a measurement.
{"formula": "WCo5Ga4", "space_group": "P4/mmm", "property": "electric field gradients and quadrupole couplings", "method": {"name": "r²SCAN", "program": "dft", "known_error": "In our tests on 74 crystals, none a known magnet or with a U, 83 quadrupole couplings lay typically 10% from the measured ones, but small ones can be far off, and in four salts with nearly degenerate d orbitals Fe's Mössbauer splittings were mostly 1.6 to 3 times too large."}, "notes": ["The gradients are for atoms at rest. Vzz is the tensor's principal value of largest size. A coupling is the size of eQVzz/h, for the isotope's tabulated quadrupole moment Q (Stone, IAEA, INDC(NDS)-0833, 2021). A site's number counts its element's sites in the structure's order.", "Spin–orbit coupling is left out, which can move the gradients at and beside W. In our tests it moved some heavy elements' by next to nothing, and Bi's in Bi₂Se₃ by over half.", "We haven't compared a gradient at W with measurement, so the known error doesn't cover it.", "The remaining notes are on the crystal's structure and ground state.", "r²SCAN puts the magnetic metals Cr, Fe and Co too low in energy beside many of their compounds, so one that has been made can seem unstable, most of all where that element is among its competing phases.", "r²SCAN can give a metal moments that are too large, or that the real one lacks, and can choose the wrong order."], "caution": "Some of these results are doubtful; see the notes after them.", "values": {"sites": {"W": {"Vzz_1e21_V_per_m2": 14.0, "asymmetry": 0.0}, "Co1": {"Vzz_1e21_V_per_m2": 3.63, "asymmetry": 0.0, "isotope": "59Co", "quadrupole_coupling_size_MHz": 36.9, "highest_NQR_line_MHz": 7.91}, "Co2": {"Vzz_1e21_V_per_m2": 0.27, "asymmetry": 0.0, "isotope": "59Co", "quadrupole_coupling_size_MHz": 2.7, "highest_NQR_line_MHz": 0.578}, "Co3": {"Vzz_1e21_V_per_m2": 3.38, "asymmetry": 0.0, "isotope": "59Co", "quadrupole_coupling_size_MHz": 34.3, "highest_NQR_line_MHz": 7.35}, "Ga1": {"Vzz_1e21_V_per_m2": -1.22, "asymmetry": 0.3, "Vzz_axis": "along c", "isotope": "69Ga", "quadrupole_coupling_size_MHz": 5.05, "highest_NQR_line_MHz": 2.56}, "Ga2": {"Vzz_1e21_V_per_m2": -0.71, "asymmetry": 0.13, "Vzz_axis": "along c", "isotope": "69Ga", "quadrupole_coupling_size_MHz": 2.92, "highest_NQR_line_MHz": 1.46}}}, "structure": {"cell": {"a": 2.806, "c": 15.276}, "sites": [["W", "1a", 0, 0, 0], ["Co", "1d", 0.5, 0.5, 0.5], ["Co", "2h", 0.5, 0.5, 0.1116], ["Co", "2h", 0.5, 0.5, 0.3077], ["Ga", "2g", 0, 0, 0.2109], ["Ga", "2g", 0, 0, 0.4037]], "relaxed_in": "r²SCAN", "starting_structure": "a calculated one from the Alexandria database"}, "ground_state": {"method": "r²SCAN", "program": "dft", "energy_above_hull_meV_per_atom": 24, "magnetic_order": "ferrimagnetic"}, "notes_on_the_results": {"notes": ["By Löwdin's projections, Ga1's p orbital along the axis of Vzz holds 0.91 electrons, and the two across it 0.82 each on average; Ga2's p orbital along the axis of Vzz holds 0.83 electrons, and the two across it 0.81 each on average. These counts move charge from anions to cations, so they compare only between sites with like neighbours, and to about 0.03 electron. In our tests an imbalance of under 0.2 electron followed the gradient poorly.", "At W, Co1, Co2 and Co3, a coarser mesh of k-points may change the gradient by up to a quarter, or by 0.04 × 10²¹ V/m² where it is small.", "The gradients are those of the magnetic state, whose order, uneven filling of the orbitals or slight distortion can give a site a gradient or an asymmetry that the structure's symmetry forbids. Where it makes a site's atoms differ, the largest is given. Vzz runs from +1.60 to +3.63 at Co1, from −0.13 to +0.27 at Co2 and from +1.71 to +3.38 at Co3. An NQR line leaves out the hyperfine field of that order, which would split it."]}, "run_times": {"this_property": ["r²SCAN single point with electric field gradients, 2 runs (20 atoms, spin-polarised): 1.8 min (400 k-points) and 3.8 min (1,024 k-points) on 16 vCPUs (AMD EPYC).", "r²SCAN single point (20 atoms, 392 k-points, spin-polarised): 2.3 min on 16 vCPUs (AMD EPYC).", "Together these used 2.1 vCPU-hours."]}}